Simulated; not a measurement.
{"formula": "TiAu5Zn4", "space_group": "Pmmm", "property": "magnetic moments under pressure", "method": {"name": "r²SCAN, from cells of slightly less and more volume with the shape and atoms relaxed, at 0 K", "program": "dft", "known_error": "In our tests of r²SCAN on three strongly magnetic metals, the net moment's fall with pressure was within 12% of the measured one in two of them, but three times too small in YFe₂, and in 29 crystals whose d ln m/d ln V was 1 or more, another meta-GGA found no magnetic order in half, and typically differed by a factor of two in the rest."}, "notes": ["The values leave out spin–orbit coupling.", "The remaining notes are on the crystal's structure and ground state.", "r²SCAN can give a metal moments that are too large, or that the real one lacks, and can choose the wrong order."], "caution": "Some of these results are doubtful; see the notes after them.", "structure": {"cell": {"a": 3.081, "b": 6.224, "c": 16.576}, "sites": [["Ti", "2m", 0, 0.2279, 0], ["Au", "1d", 0.5, 0, 0.5], ["Au", "1h", 0.5, 0.5, 0.5], ["Au", "2s", 0.5, 0, 0.1139], ["Au", "2s", 0.5, 0, 0.2989], ["Au", "2t", 0.5, 0.5, 0.0993], ["Au", "2t", 0.5, 0.5, 0.309], ["Zn", "4u", 0, 0.2429, 0.4018], ["Zn", "4u", 0, 0.2669, 0.2047]], "relaxed_in": "r²SCAN", "starting_structure": "a calculated one from the Alexandria database"}, "values": {"log_moment_slope_with_log_volume": null, "hydrostatic_bulk_modulus_GPa": null}, "ground_state": {"method": "r²SCAN", "program": "dft", "energy_above_hull_meV_per_atom": 15, "magnetic_order": "antiferromagnetic", "kind_of_order_is_decided_in_this_method": false}, "notes_on_the_results": {"notes": ["Under pressure the cell's shape doesn't follow smoothly, so the numbers that follow may be far off, and don't count as results. With 2% less and more volume (steps of 0.02 in ln V), and the shape and atoms relaxed, in the same magnetic order, the pressure changes by +2.89 and −2.60 GPa, which is a bulk modulus of 137 GPa. Each 1% of volume changes a by 0.32%, b by 0.33% and c by 0.35%. The integral of the spin density's size, which is 0.11 μB per atom, changes by −1.65% when squeezed and by +1.73% when stretched, so d ln m/d ln V is 0.85.", "The remaining notes are on the crystal's structure and ground state.", "The crystal's relaxation began in space group P4/mmm with 10 atoms in the primitive cell, and didn't keep that symmetry.", "The magnetic order is undecided, since the lowest states are too close to rank with confidence.", "Against the structure on which the magnetic orders were first compared, the lowest one's relaxation shifts atoms by up to 0.14 Å."]}, "run_times": {"this_property": ["r²SCAN relaxation in a fixed cell, 8 runs (40 atoms, 144 k-points, spin-polarised): from 3.0 min (2 steps) to 5.3 min (4 steps) on 16 vCPUs (AMD EPYC), summing to 32 min."]}}